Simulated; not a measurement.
{"formula": "FeRh5Cu2", "space_group": "I4/mmm", "property": "electric field gradients and quadrupole couplings", "method": {"name": "r²SCAN", "program": "dft", "known_error": "In our tests on 74 crystals, none a known magnet or with a U, 83 quadrupole couplings lay typically 10% from the measured ones, but small ones can be far off, and in four salts with nearly degenerate d orbitals Fe's Mössbauer splittings were mostly 1.6 to 3 times too large."}, "notes": ["The gradients are for atoms at rest. Vzz is the tensor's principal value of largest size. A coupling is the size of eQVzz/h, for the isotope's tabulated quadrupole moment Q (Stone, IAEA, INDC(NDS)-0833, 2021). A site's number counts its element's sites in the structure's order.", "The remaining notes are on the crystal's structure and ground state.", "r²SCAN puts the magnetic metals Cr, Fe and Co too low in energy beside many of their compounds, so one that has been made can seem unstable, most of all where that element is among its competing phases.", "r²SCAN can give a metal moments that are too large, or that the real one lacks, and can choose the wrong order."], "caution": "Some of these results are doubtful; see the notes after them.", "structure": {"cell": {"a": 3.785, "c": 14.622}, "sites": [["Fe", "2a", 0, 0, 0], ["Rh", "2b", 0, 0, 0.5], ["Rh", "8g", 0, 0.5, 0.1256], ["Cu", "4e", 0, 0, 0.2501]], "relaxed_in": "r²SCAN", "starting_structure": "a calculated one from the Alexandria database"}, "values": {"sites": {"Fe": {"Vzz_1e21_V_per_m2": -0.35, "asymmetry": 0.3}, "Rh1": {"Vzz_1e21_V_per_m2": -2.7, "asymmetry": 0.1}, "Rh2": {"Vzz_1e21_V_per_m2": 0.35, "asymmetry": 0.3}, "Cu": {"Vzz_1e21_V_per_m2": -0.36, "asymmetry": 0.01, "Vzz_axis": "along c", "isotope": "63Cu", "quadrupole_coupling_size_MHz": 1.93, "highest_NQR_line_MHz": 0.966}}}, "ground_state": {"method": "r²SCAN", "program": "dft", "energy_above_hull_meV_per_atom": 59, "magnetic_order": "antiferromagnetic"}, "notes_on_the_results": {"notes": ["By Löwdin's projections, Cu's d orbitals hold 9.70 electrons, and dxy + dx²−y² − (dxz + dyz)/2 − dz² is +0.02, with z along the axis of Vzz. These counts move charge from anions to cations, so they compare only between sites with like neighbours, and to about 0.03 electron. A positive imbalance makes Vzz more positive, but uneven p orbitals, which aren't counted, often outweigh it.", "At Fe, Rh1 and Rh2, a coarser mesh of k-points may change the gradient by up to a quarter, or by 0.04 × 10²¹ V/m² where it is small.", "The gradients are those of the magnetic state, whose order, uneven filling of the orbitals or slight distortion can give a site a gradient or an asymmetry that the structure's symmetry forbids. Where it makes a site's atoms differ, the largest is given. Vzz runs from −0.17 to +0.35 at Rh2. An NQR line leaves out the hyperfine field of that order, which would split it."]}, "run_times": {"this_property": ["r²SCAN single point with electric field gradients, 2 runs (16 atoms, spin-polarised): 39 s (540 k-points) and 1.8 min (972 k-points) on 16 vCPUs (AMD EPYC).", "r²SCAN single point (16 atoms, 540 k-points, spin-polarised): 91 s on 16 vCPUs (AMD EPYC).", "Together these used 63 vCPU-minutes."]}}